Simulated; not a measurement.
{"formula": "Sc6WO12", "space_group": "R-3", "property": "point defect", "of": {"defect": "Mn on Sc's site"}, "method": {"name": "r²SCAN supercell at one k-point, searched from several starting structures in PBEsol, corrected for its size, and set against HSE06's band edges", "program": "VASP 6.6.1, with our DFT code for the band edges and the permittivity, and pydefect 0.10.1 for the correction", "known_error": "Twenty-nine levels of Ti to Cu, nearly all in tetrahedral semiconductors, were 0.2 eV from measured ones on average, but both in gaps of over 3.5 eV were 0.8 too high; formation energies were 0.5 eV off for Schottky and Frenkel pairs, nearly all in halides, and a like calculation of neutral oxygen vacancies was 0.8 eV off."}, "notes": ["Charges from +4 to −2 were calculated, in a supercell of 114 atoms whose images lie 11.1 Å apart. There, at one mean-value k-point, away from Γ, VASP relaxed 39 defect structures with PBEsol, and then, with r²SCAN, the best at each charge that the defect held. A relaxation stops, often at its first step in the second functional, once it is predicted to gain under 4 meV more in the first or 8 meV in the second, and that gain is counted. One that runs out of steps may have up to 50 meV left. The size correction (after Kumagai and Oba) uses a static permittivity of 23 to 34 by axis.", "Where Mn has a partly filled d or f shell, its levels are less sure, since r²SCAN misplaces such a shell.", "The remaining notes are on the crystal's structure and ground state.", "In a wide-gap oxide of Ti, V, Nb, Ta, Mo or W, the gap in r²SCAN is typically 0 to 15% below the measured edge of absorption, by our tests."], "caution": "Some of these results are doubtful; see the notes after them.", "structure": {"cell": {"a": 9.242, "c": 8.728}, "sites": [["Sc", "18f", 0.0331, 0.2498, 0.639], ["W", "3a", 0, 0, 0], ["O", "18f", 0.0243, 0.1848, 0.8796], ["O", "18f", 0.0242, 0.2169, 0.3945]], "relaxed_in": "r²SCAN", "starting_structure": "a calculated one from the Materials Cloud three-dimensional crystals database, as copied in the data set Massive Atomic Diversity"}, "values": {"host_band_gap_eV": 4.66, "stable_charges": [2, 1, 0, -1], "further_charges_may_be_stable": true, "transition_levels": [{"charges": "+2/+1", "above_valence_band_eV": 0.69, "below_conduction_band_eV": 3.97}, {"charges": "+1/0", "above_valence_band_eV": 2.09, "below_conduction_band_eV": 2.57}, {"charges": "0/-1", "above_valence_band_eV": 3.19, "below_conduction_band_eV": 1.47}], "formation_energy_with_fermi_level_at_valence_band_top_eV": {"+2": -2.42, "+1": -1.74, "0": 0.35, "-1": 3.54}, "formation_energy_with_fermi_level_in_mid_gap_eV": 0.35, "growth_for_these_energies": {"favours_the_defect": "most", "chemical_potentials_from_elements_at_0_K_eV": {"Mn": -2.4, "Sc": -6.81}, "in_equilibrium_with": ["solid Sc₂WO₆ (structure by analogy)", "solid MnScO₃ from the Materials Project"]}, "unpaired_electrons": {"+2": 2, "+1": 3, "0": 4, "-1": 5}, "capture_of_a_carrier": {"charge_before": 1, "captures": "electron", "zero_phonon_line_eV": 2.57, "relaxation_energy_eV": 1.31, "mean_phonon_energy_meV": 62, "huang_rhys_factor": 21.2, "classical_barrier_to_nonradiative_capture_eV": 0.3, "emission_peak_if_radiative_eV": 1.26, "emission_width_at_300_K_eV": 0.73}}, "ground_state": {"method": "r²SCAN", "program": "our DFT code", "energy_above_hull_meV_per_atom": 0, "magnetic_order": "none"}, "notes_on_the_results": {"notes": ["Aligned by the mean electrostatic potential, HSE06's valence-band top lies 0.67 eV below r²SCAN's, and its conduction-band bottom 0.47 eV above r²SCAN's, whose gap is 3.52 eV with the supercell's settings. These values leave out spin–orbit coupling, which narrows the ground state's gap by 0.07 eV. Unless it is said below, a deep level stays put while those edges move, so its depth changes by that edge's shift.", "At a charge of +3, with one unpaired electron and 64% of the atoms' spin on one Mn, it has 6 O at 1.79 to 2.05 Å, where Sc had 6 O at 2.04 to 2.21 Å. At a charge of +2, with two unpaired electrons and 83% of the atoms' spin on one Mn, it has 6 O at 1.78 to 1.98 Å, where Sc had 6 O at 2.04 to 2.21 Å. At a charge of +1, with three unpaired electrons and 96% of the atoms' spin on one Mn, it has 6 O at 1.88 to 2.11 Å, where Sc had 6 O at 2.04 to 2.21 Å. At a charge of 0, with four unpaired electrons and 95% of the atoms' spin on one Mn, it has 5 O at 1.88 to 2.10 Å, where Sc had 6 O at 2.04 to 2.21 Å (of which 1 O is now 2.69 Å away), and lies 0.3 Å off the site. At a charge of −1, with five unpaired electrons and 93% of the atoms' spin on one Mn, it has 6 O at 2.02 to 2.45 Å, where Sc had 6 O at 2.04 to 2.21 Å.", "At a charge of +1 the defect can capture an electron from the conduction-band bottom, which frees 2.57 eV. The atoms then move, by 3.6 amu^½ Å in mass-weighted distance, and give 1.31 eV to phonons, so the emission peaks at 1.26 eV. Of that relaxation, 0.29 eV is the correction for the cell's size, mostly for the ions' polarisation beyond it. The motion and its forces are only those within the cell. By the forces that set off that motion, the phonons' mean energy is 62 meV, and so the Huang–Rhys factor is 21. That makes the band 0.67 eV wide at half its height in the cold, and 0.73 eV at 300 K. The two states' parabolas cross 0.30 eV up, which is the classical barrier to capture without light. Any error in HSE06's gap passes into these energies. Stiff modes rule the phonons' mean energy, so the Huang–Rhys factor is a lower bound. This isn't the light of a transition within Mn's own d or f shells, which wasn't calculated. The electron is taken from its band's edge, though by this method it first traps itself in this crystal, by 0.81 eV, which would lower the zero-phonon line by as much. In our tests in GaN, this method's emission peaks were 0.15 to 0.9 eV too low.", "At a charge of +3, but for the move of the valence-band top to HSE06's, holes are bound hardly more deeply than in the perfect crystal, if at all, and may lie on the host. So that charge isn't counted. Whether a charge more positive than +2 is stable isn't known, since that turns on an energy that this method can't give.", "These numbers aren't settled, and are only for information. With the Fermi level at the valence-band top, the formation energy came out at −2.90 eV at a charge of +4 and −2.96 eV at +3. Counted from the valence-band top, the runs put the level (+3/+2) at 0.53 eV.", "With the Fermi level at the valence-band top, the formation energy is 10.95 eV at a charge of −2. By these runs that charge is never stable, and in a larger cell the defect may not keep it.", "O₂ is taken as no richer than at 1000 K and 1 bar, and all else is at 0 K. Elemental Mn is taken as antiferromagnetic, body-centred cubic δ-Mn. That came out below α-Mn, the real form at room temperature, in the collinear magnetic orders that we calculated. With the Fermi level less than 1.74 eV above the valence-band top, or less than 1.12 eV below the conduction-band bottom, its energy is below zero, so it would form until it had pushed the Fermi level back.", "By this method, the last hole at a charge of +2 is bound hardly more deeply, if at all, than one that traps itself in the perfect crystal, which gains 0.60 eV with its self-interaction avoided. So it may belong or pass to the host, and that charge may not be stable. Only the nearest neighbours are listed, so longer bonds may be left out. In such a compound of W, HSE06's gap may be too wide as well as too narrow, and the levels' depths err with it. The edges' error also passes into the formation energies of charged states, and of those with a shallow or localised carrier."]}, "run_times": {"this_property": ["Our DFT code, HSE06 single point with band energies (19 atoms, 3×3×3 k-mesh, bands at 6 k-points): 71 s on 16 vCPUs (AMD EPYC).", "Our DFT code, r²SCAN single point with band energies (19 atoms, 100 k-points, bands at 4 k-points): 12 s on 4 vCPUs (AMD EPYC).", "Our DFT code, r²SCAN DFPT Γ-point phonons, permittivity and Born charges with their ground state (19 atoms, 54 k-points, further k-points of its own for the field's response): 31 s on 16 vCPUs (AMD EPYC).", "pydefect, finite-size charge corrections, 40 runs: 2 to 4 s each on 4 vCPUs, summing to 1.8 min.", "Its runs, timed or not, include those on the perfect crystal, and any on an element, but not those behind its hull of competing phases."]}}